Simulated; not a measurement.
{"formula": "Sr2LaZn2As4", "space_group": "C2/m", "property": "Bader charges", "method": {"name": "r²SCAN+rVV10, with Bader's analysis of the density", "program": "our DFT code", "known_error": "In our tests on over 100 crystals, our DFT code's and VASP's mean charges of an element differed by 0.01 e in the median, and by about 0.3 e at most, in perchlorates, where our DFT code's match a calculation with all the electrons."}, "notes": ["A Bader charge is not an oxidation state: in a salt it's usually smaller, and in an alloy it also counts how the atoms share the space.", "Our own script averages the atoms' charges, and gives any maximum of the density on a bond between two like atoms of a non-metal or metalloid to those atoms.", "Electrons between the atoms, as in an electride, count as an atom's unless the density has a maximum there."], "values": {"mean_charges_e": {"Sr": 1.44, "La": 1.57, "Zn": 0.42, "As": -1.32}, "mean_basin_volumes_Å3": {"Sr": 19.6, "La": 22.0, "Zn": 15.5, "As": 32.3}}, "structure": {"cell": {"a": 15.744, "b": 4.245, "c": 7.129, "beta": 111.59}, "sites": [["Sr", "4i", 0.1389, 0, 0.5769], ["La", "2a", 0, 0, 0], ["Zn", "4i", 0.3287, 0, 0.0219], ["As", "4i", 0.208, 0, 0.1921], ["As", "4i", 0.4889, 0, 0.2918]], "relaxed_in": "r²SCAN+rVV10", "starting_structure": "a calculated one, made by putting other elements into a structure from the Materials Project or the Crystallography Open Database and relaxing it with the learned potential PET-OMat"}, "ground_state": {"method": "r²SCAN+rVV10", "program": "our DFT code", "energy_above_hull_meV_per_atom": 44, "magnetic_order": "none"}, "run_times": {"this_property": ["Our DFT code, r²SCAN+rVV10 single point with Bader charges (9 atoms, 432 k-points): 16 s on 16 vCPUs (AMD EPYC)."]}}